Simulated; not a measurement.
{"formula": "Ca2LuRuO6", "space_group": "P2_1/c", "property": "relaxed structure and formation energy", "method": {"name": "r²SCAN", "program": "dft", "known_error": "On oxides and halides in our tests, it missed measured formation enthalpies by 0.07 eV per atom and volumes by 1% on average. Its competing phases and elements may have used one too. Put on one zero, their energies agreed within 0.13 meV per atom in nine of ten, but about one magnetic run in fifty ended in another state."}, "notes": ["A learned potential took the relaxation's first steps, and DFT finished it. No distortion of lower symmetry was looked for, except any that an order of spins or orbitals brings, so the crystal may be unstable against one.", "The hull is built from a list of measured and predicted phases of these elements, in the same method. Most of those were relaxed by a learned potential and then loosely by DFT, which in a few left the potential's cell as it was.", "In our tests the cohesive energies of 22 transition metals missed by 0.4 eV per atom on average, and a compound carries its elements' errors in proportion.", "A label such as O1 counts that element's sites, in the structure's order.", "The formation energy is relative to fcc Ca, hcp Lu (ferromagnetic in r²SCAN, unlike the real metal; the moments lower that metal by about 25 meV per Lu atom), hcp Ru and O₂ molecules.", "The calculation leaves out spin–orbit coupling, which is strong on Ru, and can change or remove the moments, and with them the order and any gap.", "r²SCAN can choose the wrong magnetic order, or give one to a crystal that really has none."], "caution": "Some of these results are doubtful; see the notes after them.", "values": {"formation_energy_eV_per_atom": -2.744, "energy_above_hull_meV_per_atom": 0, "cohesive_energy_eV_per_atom": 5.93, "band_gap_eV": 1.16, "gap_is_direct": false, "least_direct_gap_eV": 1.32, "density_g_per_cm3": 6.04, "volume_Å3_per_atom": 12.43, "magnetic_order": "antiferromagnetic", "kind_of_order_is_decided_in_this_method": true, "net_moment_μB_per_formula_unit": 0.0, "dimensions_of_bonding": 3, "is_polar": false, "nearest_neighbours_Å": {"Ru–O": 1.95, "Lu–O": 2.17, "Ca–O": 2.33}, "neighbours": {"Ca": "8 O at 2.33 to 2.82 Å [1 more O at 3.29 Å]", "Lu": "6 O (2 at 2.17, 2 at 2.18 and 2 at 2.19 Å) [LuO₆ octahedron, angles 87 to 93°]", "Ru": "6 O (2 at 1.95 and 4 at 1.96 Å) [RuO₆ octahedron]", "O1": "1 Ru at 1.96 Å, 1 Lu at 2.18 Å and 2 Ca at 2.33 and 2.41 Å", "O2": "1 Ru at 1.95 Å, 1 Lu at 2.17 Å and 3 Ca (1 at 2.35, 1 at 2.62 and 1 at 2.81 Å)", "O3": "1 Ru at 1.96 Å, 1 Lu at 2.19 Å and 3 Ca (1 at 2.37, 1 at 2.59 and 1 at 2.82 Å)"}, "shortest_distances_of_other_pairs_Å": {"Ca–Lu": 3.21, "Ca–Ru": 3.22, "Ca–Ca": 3.85, "Lu–Ru": 3.95}, "lowest_mixture_of_other_formulas": [{"formula": "Ca4Ru2O9", "space_group": "P2_1/c", "share_of_atoms": 0.75, "formation_energy_eV_per_atom": -2.36, "structure_is_by_analogy": true}, {"formula": "Lu2O3", "space_group": "Ia-3", "share_of_atoms": 0.25, "formation_energy_eV_per_atom": -3.86, "structure_is_from": "the Materials Project"}], "energy_above_that_mixture_meV_per_atom": -9}, "structure": {"cell": {"a": 5.507, "b": 5.71, "c": 9.599, "beta": 124.59}, "sites": [["Ca", "4e", 0.2649, 0.056, 0.7494], ["Lu", "2a", 0, 0, 0], ["Ru", "2d", 0.5, 0, 0.5], ["O", "4e", 0.1609, 0.0386, 0.2651], ["O", "4e", 0.2659, 0.6888, 0.0523], ["O", "4e", 0.3746, 0.2156, 0.0578]], "relaxed_in": "r²SCAN", "before_relaxation": {"source": "a calculated one from the Open Quantum Materials Database", "space_group": "P2_1/c", "cell": {"a": 5.505, "b": 5.681, "c": 9.595, "beta": 124.55}, "sites": [["Ca", "4e", 0.2664, 0.0559, 0.7501], ["Lu", "2a", 0, 0, 0], ["Ru", "2d", 0.5, 0, 0.5], ["O", "4e", 0.156, 0.0387, 0.2636], ["O", "4e", 0.2664, 0.6906, 0.0546], ["O", "4e", 0.374, 0.2127, 0.059]]}}, "notes_on_the_results": {"notes": ["Through its 8 O, Ca shares faces with 1 Lu and 1 Ru, edges with 4 Ca, 2 Lu and 2 Ru, and corners with 6 Ca, 1 Lu and 1 Ru. Through its 6 O, Lu shares faces with 2 Ca, edges with 4 Ca, and corners with 2 Ca and 6 Ru. Through its 6 O, Ru shares faces with 2 Ca, edges with 4 Ca, and corners with 2 Ca and 6 Lu.", "Learned potentials relaxed some other structures of this formula and put them higher, and DFT didn't calculate them, so one may still be lower. The nearest is in space group Pc, and is estimated to lie about 50 meV per atom higher.", "The relaxed crystal is itself among the listed phases, one from OQMD.", "The band gap is indirect, from the zone-boundary point k = (0.5, 0.5, 0) to the zone-boundary point k = (0, 0, 0.5). The least direct gap lies at the zone-boundary point k = (0, 0, 0.5). Here k is in the reciprocal axes of the conventional cell.", "Without a U, the gap in r²SCAN of a compound with moments on an open d shell can be several times too narrow."]}, "run_times": {"relaxation_and_ground_state": ["r²SCAN single point, 2 runs (20 atoms): 16 s (72 k-points, light settings) and 24 s (36 k-points, spin-polarised) on 4 vCPUs (AMD EPYC).", "r²SCAN single point, 14 runs (spin-polarised): from 11 s (20 atoms, 72 k-points, light settings) to 26 s (20 atoms, 150 k-points) on 16 vCPUs (AMD EPYC), summing to 4.3 min.", "r²SCAN relaxation (20 atoms, 72 k-points, spin-polarised, 5 steps): 21 s on 16 vCPUs (AMD EPYC).", "r²SCAN single point with band energies, 2 runs (20 atoms, 150 k-points, spin-polarised): 54 s (bands at 67 k-points) and 60 s (bands at 147 k-points) on 16 vCPUs.", "Together these used 1.8 vCPU-hours."]}}